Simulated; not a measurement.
{"fragment": "Mo(CO)2(NO)", "formula": "MoC2NO3", "face": "Mo(111)", "about": "Part of a network of reactions for the thermal atomic layer deposition of Mo on itself. The slab was cut from the crystal at rev-vdW-DF2's lattice (a = 3.149 Å), and is 9.7 Å thick, with its lowest 50% of atoms held. In rev-vdW-DF2 its surface energy is 8% above that of the lowest face that was tried, (110). In rev-vdW-DF2's tests of this slab with Cl, CO and an adatom, a finer k-mesh than the energies' moved an energy of adsorption by up to 0.03 eV (1.5%), a wider cell (where the site was the same) by 0.010 eV (0.6%), and more held layers by 0.06 eV (3.7%), where the percentages are of those energies' mean size.", "method": "Plane-wave PAW DFT. rev-vdW-DF2 made the structures and vibrations, from starts that learned potentials proposed, and r²SCAN+rVV10, optB88-vdW and RPBE are single points on those structures. optB88-vdW is close kin to rev-vdW-DF2, so their agreement shows little, and RPBE has no dispersion, so it binds large fragments too weakly. A star marks what is adsorbed. Each fragment is alone in its cell on a clean face, where a film that grows is crowded and rough. Energies are electronic, with no zero-point energy unless they say so. The slab is Mo84, with its lowest 42 atoms held, in a cell of 1.20 nm² by 25 Å, with a dipole correction. Its k-mesh is 2×2 shifted for structures and 3×3 shifted for energies, which are extrapolated from a Gaussian smearing of 0.2 eV. Each energy had a search for lower electronic states. rev-vdW-DF2's also tested for a magnet, and the other methods have spin only where it found one. Free molecules and solids were relaxed in rev-vdW-DF2 too, in cells and meshes of their own, and each method has one cutoff for them and the slab. Atoms count as bonded within 1.22 times the sum of their covalent radii plus 0.1 Å, and hollows of different stacking aren't told apart. Wavenumbers are with the slab held still, so by the reduced mass the stretch of a bond to one of its atoms is too low, by up to about half where that atom is much the lighter.", "search": "The learned potential PET-MAD relaxed 112 starts, which were made by docking it at random sites. It then tried 96 changes to the lowest. Another learned potential relaxed 144 more starts. DFT relaxed 5 of the proposed structures.", "known_errors": ["Against 9 binding energies of H, O and small molecules on Ru, Rh and Ir, derived from measurements, the mean absolute error was 0.33 eV (29% of the mean size) in rev-vdW-DF2, 0.49 (43%) in r²SCAN+rVV10, 0.33 (29%) in optB88-vdW and 0.29 (25%) in RPBE. In rev-vdW-DF2, all of them were too strong. RPBE's error is mostly that of NH₃ and two alkanes, which it binds too weakly or not at all. In rev-vdW-DF2, 7 differences between them of over 0.2 eV (0.61 on average) were 25% off, and 100% had the right sign. So rev-vdW-DF2 missed our pass mark (0.2 eV and 25%, with differences under 50% off and 85% right in sign). Trends between faces are barely tested. No measured case had a halogen, a precursor or a large ligand, or was on Mo or a compound.", "In all 26 whole reactions that were checked against tabulated enthalpies (of metal halides, carbonyls and RuO₄), all four methods put the way from the gaseous precursor to the film too far uphill, by a mean 1.6 to 1.9 eV a molecule (47% to 57% of the mean size). Their spread doesn't show this error, and how it's shared among the steps is unknown.", "A random 75 early fragments were searched again, about three times as hard and from another seed. In rev-vdW-DF2 that found a state over 0.1 eV lower (3% of a mean formation energy) in 6 of them, by at most 0.8 eV. The larger ones among them had had about 50 to 65 starts on PET-MAD, where later ones have 112."], "first_starts_that_became_something_else_on_PET-MAD": {"MoN(CO)2* + O*": 20, "Mo(CO)(NO)* + CO*": 7, "MoN(CO)* + CO* + O*": 2}, "formation_energy_eV": {"reaction": "Mo(solid) + 2 CH4(g) + 3 H2O(g) + NH3(g) → Mo(CO)2(NO)* + 8.5 H2(g)", "rev-vdW-DF2": 2.5, "r²SCAN+rVV10": 2.83, "optB88-vdW": 2.3, "RPBE": 4.29, "range": "1.99 eV, 67% of their mean size (0.53 eV without RPBE)", "signs": "agree"}, "in_rev-vdW-DF2": {"bonded": "Mo to 7 Mo; C to 2 Mo; O to 2 Mo (×3); C to 1 Mo; N to 2 Mo", "bonds_to_the_slab_Å": {"Mo1–Mo(s)": [2.62, 2.86, 2.86, 2.89, 3.04, 3.07, 3.07], "C2–Mo(s)": [2.23, 2.51], "O3–Mo(s)": [2.33, 2.44], "C4–Mo(s)": [2.22], "O5–Mo(s)": [2.34, 2.44], "N6–Mo(s)": [2.04, 2.14], "O7–Mo(s)": [2.12, 2.23]}, "own_bonds_Å": {"Mo1–C2": 2.0, "C2–O3": 1.28, "Mo1–C4": 1.99, "C4–O5": 1.27, "Mo1–N6": 2.11, "N6–O7": 1.45}, "bader_charge_e": -2.64, "bader_charges_e": {"Mo1": 0.94, "C2": 0.03, "O3": -1.14, "C4": 0.09, "O5": -1.15, "N6": -0.7, "O7": -0.71}, "work_function_eV": {"clean": 4.27, "with_it": 4.71}, "d_band_centre_of_the_bonded_atoms_when_clean_eV": -0.15, "largest_move_of_a_slab_atom_Å": 0.22, "wavenumbers_cm-1": "89 117 133 146 178 189 203 210 247 290 356 387 399 413 444 478 489 503 640 1291 1338", "poses_and_their_eV_above_it_on_the_structures_mesh": [["Mo to 7 Mo; C to 2 Mo; O to 2 Mo (×3); C to 1 Mo; N to 2 Mo", 0.0], ["Mo to 7 Mo; C to 2 Mo (×2); O to 2 Mo (×2); N to 2 Mo", 0.03], ["Mo to 7 Mo; C to 2 Mo (×2); O to 1 Mo; O to 2 Mo (×2); N to 2 Mo", 0.06], ["Mo to 6 Mo; C to 3 Mo; O to 1 Mo; C to 2 Mo; O to 2 Mo (×2); N to 2 Mo", 0.09], ["Mo to 7 Mo; C to 1 Mo (×2); N to 2 Mo; O to 2 Mo", 0.14]], "structure_Å": "Mo1 0.00 0.00 1.04; C2 0.34 -1.92 1.46; O3 0.83 -3.10 1.57; C4 1.35 1.40 1.47; O5 2.24 2.30 1.59; N6 -1.80 1.09 1.26; O7 -3.17 0.61 1.36; Mo(s) 0.01 -0.01 -1.59; Mo(s) 0.85 -2.42 -0.66; Mo(s) 1.68 1.94 -0.66; Mo(s) -2.50 0.43 -0.64; Mo(s) 2.64 -0.51 0.07; Mo(s) -1.74 -2.09 0.07; Mo(s) -0.92 2.56 0.15; Mo(s) 1.62 -4.84 0.07; Mo(s) 3.38 3.83 0.06; Mo(s) -4.96 1.01 0.10"}, "run_times": ["a search for a fragment's poses with the learned potential PET-MAD (91 atoms): 946 s on 16 vCPUs (AMD EPYC).", "relaxations with a learned potential, and not DFT (91 atoms): 34 s on one shared H100.", "rev-vdW-DF2 relaxation of a slab, 6 runs (84 to 91 atoms): 71 to 786 s each on 16 vCPUs (AMD EPYC, Intel Xeon).", "rev-vdW-DF2 single point on a slab, with a search for lower electronic states, 4 runs (84 to 91 atoms): 55 to 2,481 s each on 16 vCPUs (AMD EPYC, Intel Xeon).", "r²SCAN+rVV10 single point on a slab, with a search for lower electronic states, 2 runs (84 to 91 atoms): 183 to 365 s each on 16 vCPUs (AMD EPYC).", "optB88-vdW single point on a slab, with a search for lower electronic states, 2 runs (84 to 91 atoms): 81 to 140 s each on 16 vCPUs (Intel Xeon).", "RPBE single point on a slab, with a search for lower electronic states, 2 runs (84 to 91 atoms): 168 to 235 s each on 16 vCPUs (Intel Xeon).", "rev-vdW-DF2 force constants of an adsorbate by finite differences in the DFT code, 2 runs (91 atoms): 566 to 623 s each on 16 vCPUs (AMD EPYC, Intel Xeon)."]}